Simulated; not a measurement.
{"formula": "Pu7PBr12", "space_group": "R-3", "property": "a calculation that gave no result", "of": {"calculation": "relaxation and ground state"}, "method": {"name": "r²SCAN+rVV10", "program": "dft"}, "structure": {"left_out_as_possibly_compressed": true, "relaxed_in": null, "starting_structure": "a calculated one from the Alexandria database"}, "notes_on_the_results": {"notes": ["It was stopped before it finished."]}, "run_times": {"relaxation_and_ground_state": ["The learned potential PET-OMat, first guess at the structure, which DFT may not use (20 atoms): 10 s on 4 vCPUs (AMD EPYC).", "r²SCAN+rVV10 single point, 21 runs (spin-polarised): from 2.5 min (20 atoms, 28 k-points, light settings) to 43 min (20 atoms, 160 k-points) on 16 vCPUs, summing to 4.2 h.", "r²SCAN+rVV10 single point, 4 runs (spin-polarised): from 24 min (40 atoms, 32 k-points, light settings) to 3.5 h (40 atoms, 80 k-points) on 32 vCPUs (Intel Xeon), summing to 8.7 h.", "r²SCAN+rVV10 relaxation, 2 runs (20 atoms, spin-polarised): 8.9 min (162 k-points, 2 steps) and 13 min (4×4×4 k-mesh, 6 steps) on 16 vCPUs (Intel Xeon).", "r²SCAN+rVV10 relaxation, 5 runs (20 atoms, spin-polarised): from 25 min (4×4×4 k-mesh, 6 steps) to 3.0 h (180 k-points, 8 steps) on 32 vCPUs, summing to 8.4 h.", "r²SCAN+rVV10 single point, with its SCF unconverged, 6 runs (spin-polarised): from 4.3 min (20 atoms, 3×3×3 k-mesh) to 44 min (40 atoms, 80 k-points) on 16 vCPUs, summing to 1.9 h.", "r²SCAN+rVV10 single point, unfinished (80 atoms, 16 k-points, spin-polarised, light settings): 5.0 h on 32 vCPUs (Intel Xeon).", "r²SCAN+rVV10 relaxation, with its SCF unconverged, 5 runs (spin-polarised): from 11 min (20 atoms, 4×4×4 k-mesh) to 25 min (40 atoms, 32 k-points) on 16 vCPUs, summing to 84 min.", "r²SCAN+rVV10 relaxation, unfinished (40 atoms, 32 k-points, spin-polarised): 5.0 h on 32 vCPUs (Intel Xeon).", "Together these used 994 vCPU-hours."]}}